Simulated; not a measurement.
{"formula": "Y4Si2O7S3", "space_group": "I4_1/amd", "property": "orbital make-up of the electronic states", "method": {"name": "r²SCAN, with Löwdin's projections of the states", "program": "our DFT code", "known_error": "In our tests on 61 crystals, our DFT code and VASP agreed within 0.05 eV on a centre and 1 point on a share nine times in ten, but another choice of orbitals often changes a share by 10 to 60% of itself, and typically moves a centre by 0.1 eV, or by 0.3 for an early metal's d and 0.7 for a metal's p."}, "notes": ["Our DFT code projects the states on free atoms' orbitals, made orthogonal by Löwdin's method, and our own script averages over energy, so counts and shares are approximate.", "A shell's centre is the mean energy of the middle 80% of its filled states, over all its element's atoms, and its marks are the means around their 10% and 90% points. Its count includes its share of the bonds, so a formally empty shell has one too.", "What a shell has below the lowest energy that is counted, as in the 2s bands of N, O and F, is left out, so its count can be short.", "Energies are from the valence-band top, and states are counted down to −12 eV. A shell may have gaps between its marks, so its centre is a mean and needn't be a level. Weight in a distant band can pull a mark far out, and the centre too.", "The shares of the highest filled and the lowest empty state are means over any states that are degenerate with them. Those within 0.3 eV can differ, since a flatter band nearby can outweigh that state.", "The rest of the states lies in shells that aren't named, such as most elements' outer s, or in no orbital, as between the atoms. Most metals' empty p shells aren't projected on, so their neighbours' counts and shares take in part of that weight.", "The d shell of Y is wide enough to take in part of the neighbours' states, so its weight in the filled states can be too high.", "The remaining notes are on the crystal's structure and ground state.", "The gap in r²SCAN is typically 20 to 30% too narrow, by our tests."], "values": {"filled_shells": {"Y 4d": {"electrons_per_atom": 1.4, "centre_eV": -3.92, "lower_mark_eV": -9.4, "upper_mark_eV": -1.2}, "Si 3p": {"electrons_per_atom": 0.9, "centre_eV": -6.3, "lower_mark_eV": -8.2, "upper_mark_eV": -4.5}, "O 2p": {"electrons_per_atom": 5.0, "centre_eV": -4.68, "lower_mark_eV": -7.2, "upper_mark_eV": -2.8}, "S 3p": {"electrons_per_atom": 4.8, "centre_eV": -1.67, "lower_mark_eV": -3.4, "upper_mark_eV": -0.5}}, "shares_within_0.3_eV_of_the_valence_band_top_percent": {"S 3p": 80, "O 2p": 12, "Y 4d": 5, "Si 3p": 1, "the rest": 2}, "shares_within_0.3_eV_of_the_conduction_band_bottom_percent": {"Y 4d": 81, "O 2p": 3, "S 3p": 2, "Si 3p": 1, "the rest": 13}, "shares_of_the_highest_filled_state_percent": {"S 3p": 89, "O 2p": 6, "Y 4d": 3, "the rest": 1}, "shares_of_the_lowest_empty_state_percent": {"Y 4d": 82, "O 2p": 4, "the rest": 14}}, "structure": {"origin_choice": 2, "cell": {"a": 11.674, "c": 13.638}, "sites": [["Y", "16g", 0.1718, 0.4218, 0.875], ["Y", "16h", 0, 0.0136, 0.3409], ["Si", "16h", 0, 0.1249, 0.0961], ["O", "8e", 0, 0.25, 0.1482], ["O", "16h", 0, 0.0178, 0.1738], ["O", "32i", 0.1224, 0.1089, 0.0415], ["S", "4a", 0, 0.75, 0.125], ["S", "4b", 0, 0.25, 0.375], ["S", "16f", 0.3535, 0, 0]], "relaxed_in": "r²SCAN", "starting_structure": "a measured one from the Crystallography Open Database"}, "ground_state": {"method": "r²SCAN", "program": "our DFT code", "energy_above_hull_meV_per_atom": 0, "magnetic_order": "none"}, "run_times": {"this_property": ["Our DFT code, r²SCAN single point with density of states (64 atoms, 3×3×3 k-mesh, 7×7×7 k-mesh for the density of states): 3.1 min on 16 vCPUs (AMD EPYC)."]}}